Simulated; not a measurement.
{"material": "amorphous Si₇₀Sr₃₀ oxynitride with 67% N", "nominal_atomic_percent": {"N": 37.53, "O": 18.48, "Si": 30.79, "Sr": 13.2}, "how_its_cells_were_made": "The learned potential PET-MAD-S 1.6 cooled 6 melts of about 100 atoms (starting temperature 3800 to 4300 K) at 84 to 95 K/ps, with its pressure corrected to DFT's, to 45% of their starting temperature, and then to 300 K in a few ps. VASP, in r²SCAN+rVV10 without spin, then relaxed each glass's atoms and volume at 0 K. Springs kept the hot anions from pairing. So fast a quench leaves more disorder than a real glass has, and the composition may really crystallise or unmix.", "cell": "Number 4 of 6. One cell's values scatter about the glass's.", "atoms_in_the_cell": {"N": 38, "O": 19, "Si": 31, "Sr": 14}, "structure": {"method": "A learned potential's quench, last relaxed in r²SCAN+rVV10 by our DFT code.", "cubic_cell_side_angstrom": 11.148, "positions_angstrom": {"N": [[3.2, 6.0, 8.69], [0.07, 9.42, 0.65], [0.7, 7.16, 4.7], [6.12, 10.98, 2.66], [5.06, 3.88, 4.66], [1.77, 7.96, 9.8], [3.26, 6.1, 5.1], [5.94, 5.27, 9.14], [9.26, 11.01, 10.29], [8.07, 9.88, 5.46], [5.36, 9.16, 4.71], [5.74, 2.7, 1.99], [7.16, 0.97, 0.51], [2.58, 7.65, 2.71], [3.51, 0.02, 3.64], [10.09, 9.37, 3.56], [7.58, 9.26, 0.6], [2.87, 10.72, 7.69], [9.31, 7.54, 5.17], [1.35, 3.28, 9.0], [1.0, 10.62, 9.86], [10.97, 9.65, 6.18], [9.96, 5.0, 4.19], [5.81, 0.47, 5.48], [10.67, 3.11, 2.31], [3.07, 2.58, 2.91], [10.69, 6.08, 6.99], [3.19, 1.27, 10.02], [4.37, 3.62, 7.45], [9.79, 5.95, 9.71], [5.9, 6.26, 3.83], [7.43, 8.41, 3.1], [10.24, 3.39, 10.7], [1.76, 3.29, 0.58], [1.43, 5.08, 2.93], [2.88, 2.15, 5.61], [4.66, 8.42, 9.31], [5.19, 8.41, 1.98]], "O": [[10.4, 5.57, 1.27], [7.78, 1.62, 8.48], [1.09, 0.9, 4.06], [0.04, 1.04, 0.76], [5.64, 6.2, 6.53], [9.11, 10.52, 7.8], [7.98, 4.94, 0.51], [6.72, 10.3, 9.52], [10.51, 1.45, 8.64], [3.7, 6.97, 0.18], [3.91, 4.67, 2.06], [7.1, 7.66, 8.47], [9.66, 0.93, 5.75], [3.9, 3.81, 10.1], [7.86, 1.94, 3.29], [2.85, 9.44, 0.73], [9.91, 3.77, 8.01], [8.06, 5.44, 7.44], [5.88, 9.64, 7.28]], "Si": [[4.91, 5.68, 5.04], [8.6, 8.77, 4.25], [3.59, 8.04, 1.47], [6.1, 8.96, 8.76], [4.13, 3.15, 5.91], [0.09, 2.71, 0.83], [7.65, 10.7, 10.89], [6.83, 1.38, 2.15], [4.37, 4.74, 8.76], [5.83, 7.88, 3.58], [2.63, 1.41, 4.08], [4.61, 3.43, 2.95], [3.39, 7.39, 9.67], [10.84, 3.0, 9.11], [1.49, 9.22, 10.85], [6.62, 9.46, 1.95], [2.55, 2.84, 10.14], [6.43, 10.05, 5.8], [2.38, 0.1, 9.13], [9.05, 0.68, 8.79], [10.83, 10.88, 10.96], [9.48, 10.53, 6.2], [10.35, 6.21, 5.3], [10.89, 4.67, 2.84], [5.07, 10.85, 4.09], [2.12, 6.5, 3.85], [6.63, 6.12, 7.86], [2.41, 3.93, 2.1], [10.8, 8.53, 4.92], [9.51, 4.97, 11.08], [9.6, 5.39, 8.07]], "Sr": [[10.0, 0.92, 3.25], [3.57, 8.44, 6.69], [4.99, 0.86, 7.95], [1.77, 4.87, 6.9], [4.06, 0.69, 1.17], [10.63, 8.39, 8.41], [7.68, 4.5, 2.99], [7.69, 2.3, 5.88], [6.26, 6.83, 11.11], [9.56, 7.93, 1.51], [1.42, 9.84, 2.9], [6.72, 3.13, 10.47], [0.94, 0.86, 6.55], [1.27, 5.64, 10.6]]}}, "density": {"method": "The volume that VASP's r²SCAN+rVV10 gave after the learned potential's quench.", "known_error": "It was 4% from the measured density (root mean square) in 45 oxide glasses and dense films.", "g_per_cm3": 3.52}, "thermal_conductivity": {"method": "Calculated by the harmonic theory of Allen and Feldman, in r²SCAN+rVV10 without spin, by our plane-wave PAW DFT code. That relaxed the cell's atoms again at its volume, to 0.003 eV/Å, and found its force constants by perturbation theory, at 500 eV and Γ. They were interpolated to 4×4×4 wavevectors, with the long-ranged forces of the Born charges. A mode's diffusivity sums its couplings to the others by the heat flux, and we gave that sum's delta function a Gaussian's standard deviation of 1.4 meV, which is four spacings of the lower half of the modes. The modes have Bose–Einstein statistics, and the structure is frozen at every temperature. Anharmonicity, the long free paths of sound waves, any electrons' heat and a film's interfaces are left out.", "known_error": "It usually reads low, and it failed its check on films. For about 55 bulk oxide glasses at room temperature, it gave a median 0.8 of the measured value, and 0.65 to 1.1 for eight in ten. About a quarter of those were measured as diffusivities, which we multiplied by our own heat capacities. For 19 oxide and nitride films the median was 0.8 too, but that range was 0.5 to 1.6, and it predicted the changes between one laboratory's films no better than assuming none. In–Zn and In–Ga–Zn oxides read 0.45 to 0.75, and no oxide of Hf or Zr could be checked. Other temperatures are nearly unchecked, and the cold values can be much lower still, as Si₃N₄'s was at 100 K.", "at_300_k_w_per_m_k": 0.817, "along_x_y_and_z_at_300_k_w_per_m_k": [0.809, 0.785, 0.856], "by_temperature_w_per_m_k": {"100 K": 0.375, "150 K": 0.541, "200 K": 0.662, "250 K": 0.75, "300 K": 0.817, "400 K": 0.906, "500 K": 0.961, "600 K": 0.996}}, "dielectric_response": {"method": "Perturbation theory in r²SCAN+rVV10 by our DFT code, on a shifted 2×2×2 mesh, with the ions' part from the harmonic modes at Γ. One soft mode can dominate that part in a cell.", "known_error": "These weren't themselves checked against measurements. In 356 oxide cells both constants were a median 2% above those of a method in VASP, whose static constant erred by about 25% against measured oxides. That one was 1.6 to 1.8 times too high for five of nine films with much La or Zr, and only 0.4 to 0.6 of the four highest measured constants, those of Nb₂O₅, SrTa₂O₆, LaLuO₃ and a bismuth borate.", "electronic_dielectric_constant": 3.58, "static_dielectric_constant": 10.1, "mean_born_charges_e": {"N": -2.36, "O": -2.04, "Si": 3.02, "Sr": 2.48}}, "run_times": ["r²SCAN+rVV10 relaxation, perturbation theory with a field and Allen–Feldman sums in our DFT code (102 atoms): 495 s on 16 vCPUs (AMD EPYC)."]}